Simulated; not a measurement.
{"formula": "Ti4TaNb2", "space_group": "P-1", "property": "plasma frequency and Fermi velocity", "method": {"name": "r²SCAN", "program": "The DFT code and BoltzTraP2 26.3.1", "known_error": "In our tests on 28 metals, its plasma frequencies missed the measured ones by 13% in the median and were mostly too high, most of all in the magnets Fe and FeSn, at 1.7 and 2.6 times the measured."}, "notes": ["BoltzTraP2 interpolated the bands from 15077 irreducible k-points. The sums over the Fermi surface are at 300 K, without spin–orbit coupling. The plasma frequency is Drude's, unscreened. All electrons are taken to have one mean free path λ, which isn't calculated. Correlations that make electrons heavier are left out."], "structure": {"cell": {"a": 2.864, "b": 7.068, "c": 7.088, "alpha": 118.54, "beta": 94.49, "gamma": 98.36}, "sites": [["Ti", "2i", 0.3346, 0.7119, 0.1488], ["Ti", "2i", 0.3388, 0.5801, 0.7117], ["Ta", "1a", 0, 0, 0], ["Nb", "2i", 0.1069, 0.8587, 0.5676]], "relaxed_in": "r²SCAN", "starting_structure": "a calculated one from the Alexandria database"}, "values": {"plasma_frequency_eV": 3.59, "rms_fermi_velocity_1e5_m_per_s": 2.44, "resistivity_times_mean_free_path_1e-16_ohm_m2": 10.3, "lowest_plasma_frequency_eV": 3.38, "highest_plasma_frequency_eV": 3.78, "resistivity_times_mean_free_path_along_best_axis_1e-16_ohm_m2": 9.6, "resistivity_times_mean_free_path_along_worst_axis_1e-16_ohm_m2": 11.1}, "ground_state": {"method": "r²SCAN", "program": "dft", "energy_above_hull_meV_per_atom": 57, "magnetic_order": "none"}, "notes_on_the_results": {"notes": ["The plasma frequency is 3.78 eV at 12° from a, 3.60 at 7° from [1−11] and 3.38 at 4° from [111], with a root mean square of 3.59. On their own k-mesh, these sums have 1.45 states per eV and atom at the Fermi level.", "The resistivity times λ is 9.60 × 10⁻¹⁶ Ω m² at 18° from a, 10.3 at 8° from [1−11] and 11.1 at 5° from [111], with a harmonic mean of 10.3."]}, "run_times": {"this_property": ["r²SCAN single point with band energies, 20 runs (7 atoms, 420 k-points): from 11 s (bands at 338 k-points) to 28 s (bands at 1,885 k-points) on 16 vCPUs (AMD EPYC), summing to 6.5 min.", "BoltzTraP2, band interpolation and Boltzmann transport, 3 runs (7 atoms): from 7 s (9 bands, 338 irreducible k-points) to 41 s (10 bands, 2,575 irreducible k-points) on 4 vCPUs (AMD EPYC), summing to 57 s.", "BoltzTraP2, band interpolation and Boltzmann transport, 2 runs (7 atoms, 10 bands): 2.2 min (7,292 irreducible k-points) and 11 min (15,077 irreducible k-points) on 32 vCPUs.", "Together these used 9.1 vCPU-hours."]}}